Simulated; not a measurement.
{"formula": "Rb4GeSiSe6", "space_group": "Cm", "property": "refractive index and optical absorption", "method": {"name": "r²SCAN+rVV10 by independent particles, moved to HSE06's gap, without excitons, local fields, phonons or spin–orbit coupling", "program": "dft", "known_error": "In our tests on 54 crystals with direct gaps over 1.2 eV, it missed the refractive index measured below the gap by 3% on average, while Abbe numbers were about a quarter too high, and absorption near the edge was often only half the measured."}, "notes": ["The onsets share the error of HSE06's gap. In our tests on 150 semiconductors to which it gave 1 to 4 eV, HSE06 missed the measured gap by 0.3 eV on average, and was up to about 1 eV too narrow in ionic ones.", "Coordinates of k are in the reciprocal axes of the conventional cell.", "The remaining notes are on the crystal's structure and ground state.", "The gap in r²SCAN+rVV10 is typically 20 to 30% too narrow, by our tests."], "structure": {"cell": {"a": 13.694, "b": 7.091, "c": 9.894, "beta": 124.21}, "sites": [["Rb", "2a", 0, 0, 0], ["Rb", "2a", 0.1716, 0, 0.7337], ["Rb", "2a", 0.3894, 0, 0.547], ["Rb", "2a", 0.7789, 0, 0.1855], ["Ge", "2a", 0.7027, 0, 0.5525], ["Si", "2a", 0.466, 0, 0.1831], ["Se", "2a", 0.2881, 0, 0.1399], ["Se", "2a", 0.4739, 0, 0.9649], ["Se", "2a", 0.6939, 0, 0.7772], ["Se", "2a", 0.8852, 0, 0.5928], ["Se", "4b", 0.0798, 0.2519, 0.3615]], "relaxed_in": "r²SCAN+rVV10", "starting_structure": "a calculated one from the Open Quantum Materials Database"}, "values": {"refractive_index_at_long_wavelengths": 2.05, "electronic_permittivity": 4.2, "refractive_index_at_589_nm": 2.15, "refractive_index_at_589_nm_by_polarisation": {"along b": 2.05, "at 10° from a": 2.18, "at 24° from c": 2.2}, "birefringence_at_long_wavelengths": 0.12, "birefringence_at_589_nm": 0.142, "abbe_number": null, "onset_of_direct_absorption_at_1_per_μm_eV": 2.96, "onset_above_band_gap_eV": 0.37, "onset_of_direct_absorption_at_10_per_μm_eV": 3.96, "direct_absorption_at_589_nm_per_μm": 0, "efficiency_of_an_ideal_solar_cell_0.5_μm_thick_by_direct_absorption_percent": 4.8}, "ground_state": {"method": "r²SCAN+rVV10", "program": "dft", "energy_above_hull_meV_per_atom": 1, "magnetic_order": "none"}, "notes_on_the_results": {"notes": ["Every transition is moved up by 0.63 eV, which makes the least direct gap 2.70 eV, as in HSE06. The band gap in HSE06 is 2.59 eV, and without phonons nothing is absorbed between the two.", "The transition across r²SCAN+rVV10's least direct gap, at the zone-boundary point k = (1, 0, −0.5), is forbidden or nearly so: its Kane energy 2|p|²/m is under 0.01 eV. The first transition at that point whose mean Kane energy is 1 eV or more lies 2.24 eV higher.", "Some polarisation reaches 1 per μm at 2.93 eV, and at 3.07 eV all of them do, a spread of 0.14 eV. The first polarisation lies along b and the last at 50° from c, 90° apart.", "Up to 10 eV, the mean ε₂, smoothed by 0.1 eV, has peaks of 3.3 at 4.8 eV, 5.1 at 5.9 eV, 8.1 at 6.7 eV and 6.7 at 7.8 eV.", "The mean index rises by 0.0860 from 656 to 486 nm, for an Abbe number of 13.3, which doesn't count, since the crystal absorbs at or near those wavelengths.", "Sunlight (AM1.5G) offers 5.2 mA/cm² above the band gap of 2.59 eV, of which a film 500 nm thick on a mirror, with no reflection at its front, absorbs 2.3 by direct transitions. With only the radiative loss of a perfect absorber with that gap, a film's efficiency would be 4.8%.", "The remaining notes are on the crystal's structure and ground state.", "The crystal's relaxation began in space group P1 with 12 atoms in the primitive cell, and ended within 0.03 Å of the higher symmetry of space group Cm."]}, "run_times": {"this_property": ["HSE06 single point with band energies (12 atoms, 36 k-points, bands at 8 k-points): 21 s on 32 vCPUs (AMD EPYC).", "r²SCAN+rVV10 single point with independent-particle optics (12 atoms, 48 k-points, 144 bands, k·p interpolation between the k-points): 43 s on 16 vCPUs (AMD EPYC).", "r²SCAN+rVV10 single point with independent-particle optics (12 atoms, 48 k-points, 1 k-point for the optics, 24 empty bands): 29 s on 16 vCPUs (AMD EPYC).", "Together these used 30 vCPU-minutes."]}}